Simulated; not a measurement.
{"formula": "C4H2CoN2O5S", "space_group": "P2_1", "property": "magnetic ground state among collinear orders", "method": {"name": "r²SCAN+rVV10", "program": "dft", "known_error": "On insulators without a U in our tests, it told rightly whether a magnet has a net moment or is an antiferromagnet in 124 of 135, missed measured ordered moments by 0.4 μB on average, and gave an order to 9 of 22 that really have none. Its competing phases and elements may have used any of our builds. Put on one zero, their energies agreed within 0.13 meV per atom in nine of ten, but about one magnetic run in fifty ended in another state."}, "notes": ["The moments are spins alone, and a site's is that within a sphere whose radius is about 0.4 of its atom's shortest bond.", "A label such as Co1 counts that element's sites, in the structure's order.", "Without a U, the gap in r²SCAN+rVV10 of a compound with moments on an open d shell can be several times too narrow."], "caution": "Some of these results are doubtful; see the notes after them.", "values": {"magnetic_order": "antiferromagnetic", "kind_of_order_is_decided_in_this_method": true, "net_moment_μB_per_formula_unit": 0.0, "site_moments_μB": {"Co1": [2.57, -2.57], "Co2": [2.56, -2.56], "O3": [0.05, -0.05], "O5": [0.04, -0.04], "O9": [0.04, -0.04], "O10": [0.04, -0.04]}, "list_of_orders": [{"order": "the ground state's order (spins opposed in none of the Co1–Co2 pairs at 5.15 Å, none at 5.41 Å, all of the Co1–Co1 pairs at 6.61 Å and all of the Co1–Co2 pairs at 6.62 Å)", "energy_meV_per_magnetic_atom": -8.4}, {"order": "spins opposed in all of the Co1–Co2 pairs at 5.15 Å, none at 5.41 Å, none of the Co1–Co1 pairs at 6.61 Å and all of the Co1–Co2 pairs at 6.62 Å", "energy_meV_per_magnetic_atom": -8.4}, {"order": "spins opposed in none of the Co1–Co2 pairs at 5.15 Å, all at 5.41 Å, all of the Co1–Co1 pairs at 6.61 Å and all of the Co1–Co2 pairs at 6.62 Å", "energy_meV_per_magnetic_atom": -7.9}, {"order": "parallel spins", "energy_meV_per_magnetic_atom": 0}]}, "structure": {"cell": {"a": 6.995, "b": 6.993, "c": 13.214, "beta": 91.13}, "sites": [["Co", "2a", 0.2024, 0, 0.3189], ["Co", "2a", 0.2755, -0.0008, 0.8204], ["C", "2a", 0.1013, 0.3167, 0.1911], ["C", "2a", 0.1909, 0.1767, 0.1205], ["C", "2a", 0.2108, 0.3402, 0.9382], ["C", "2a", 0.2267, 0.1836, 0.0157], ["C", "2a", 0.398, 0.0688, 0.511], ["C", "2a", 0.4153, 0.0627, 0.6177], ["C", "2a", 0.4278, 0.6279, 0.3106], ["C", "2a", 0.4539, 0.5845, 0.5691], ["O", "2a", 0.0084, 0.4528, 0.1539], ["O", "2a", 0.0715, 0.4165, 0.6797], ["O", "2a", 0.1185, 0.2763, 0.284], ["O", "2a", 0.189, 0.5091, 0.9629], ["O", "2a", 0.2313, 0.2832, 0.8471], ["O", "2a", 0.2819, 0.5839, 0.5459], ["O", "2a", 0.2956, 0.7249, 0.3463], ["O", "2a", 0.3525, 0.7231, 0.8245], ["O", "2a", 0.4523, 0.5885, 0.2186], ["O", "2a", 0.4786, 0.0872, 0.34], ["N", "2a", 0.2199, 0.0317, 0.4786], ["N", "2a", 0.2304, 0.006, 0.161], ["N", "2a", 0.2525, 0.0108, 0.661], ["N", "2a", 0.2907, 0.0171, 0.9811], ["H", "2a", 0.1384, 0.3859, 0.7439], ["H", "2a", 0.1572, 0.4915, 0.6355], ["H", "2a", 0.2837, 0.6337, 0.8694], ["H", "2a", 0.3999, 0.6578, 0.7639], ["S", "2a", 0.0856, 0.9827, 0.5742], ["S", "2a", 0.3042, 0.8619, 0.0728]], "relaxed_in": "r²SCAN+rVV10", "starting_structure": "a measured one from the Crystallography Open Database"}, "ground_state": {"method": "r²SCAN+rVV10", "program": "dft", "energy_above_hull_meV_per_atom": 186}, "notes_on_the_results": {"notes": ["By their coarse meshes of k-points, the list's energies can be several meV off.", "Spins are parallel out to 5.41 Å, and opposed in all of the Co1–Co1 pairs at 6.61 Å and in all of the Co1–Co2 pairs at 6.62 Å. The spins form alternating (111) layers, 2.0 to 2.6 Å apart.", "This is the lowest state found from 22 collinear starts. The list's distances and energies, per Co, are from rougher runs with fewer k-points, on the structure relaxed from parallel spins. With the full k-points, and relaxed only where that promised a gain, this state lies 8.4 meV per Co below parallel spins. Relaxing this order promised next to no gain, so its structure is the one to which the parallel start relaxed. The list leaves out further states, from −7.9 up."]}}